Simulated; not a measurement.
{"material": "amorphous SiO₂/largely crystalline HfO₂ with an oxide layer of Ti, at 3.6×10¹⁴ cations/cm²", "family": "thinner and thicker dipole layers between amorphous silica and largely crystalline hafnia", "design": {"dopant": "Ti", "codopant": null, "share": 50, "cations": 4}, "added_cations_1e14_per_cm2": {"Ti": 3.63}, "method": "Learned potentials made this structure. NEP89 quenched the two films, and PET-MAD relaxed them, and then, with every mass set to 25 u, melted the middle of the stack at 5000 K, held it at 3200 K for 4.5 ps, cooled it to 1400 K in 9 ps and then to 100 K, and relaxed it. r²SCAN at 500 eV (PAW, Γ point, dipole correction) then relaxed it for up to 12 steps, towards 0.12 eV/Å. Atoms tagged 0 stayed where the potentials put them, and those tagged 2 moved as one body. The undoped stacks' and crystalline oxides' values were calculated beforehand in the DFT code, with the same PAW files. A threshold shift is the vacuum step of a blank, which is the same stack with a layer of HfO₂, less this stack's. The blank's layer has as many cations as this one. What HSE06 adds to the blank is taken from a blank with eight. No cell was tested for whether bonds still join the silica to the hafnia.", "check_against_measurements": "At this dose the method failed its check. With La, Al and Y, mean shifts from the blank were 0.165 V off, where predicting no shift gives 0.166, though the three came out in the measured order. From the stack with no layer, which wasn't the check's zero, they were 0.05 V off. The measured values were interpolated or scaled from other doses, and the other elements and quantities are unchecked at this one. Measured with Ti alone, in other stacks: about +0.25 V for 1 nm of its oxide (Maeng et al., Applied Physics Letters 96, 082905, 2010).", "limits": "There is no silicon channel, gate metal or fixed charge, and the layer was put at the interface by hand. The potentials have no explicit long-range electrostatics. PET-MAD's energies favour large dipoles more than r²SCAN's do, so it probably exaggerates differences between layers. The slab's free faces can set its gap. The melt's height is fixed by an assumed volume for each oxide, which the added thickness mostly repeats.", "note": "This is one small glass. Its step scatters from glass to glass by 0.6 to 1.2 V, depending on the layer, so only the mean of many is a prediction. A state's shares are as the DFT code divides it among the atoms, and another division would give other shares.", "zero_of_the_shifts": "The blank only adds HfO₂ to HfO₂, which should shift nothing, yet its vacuum step lies 0.21 ± 0.05 V from that of the stack with no layer, for an unknown cause. So the zero of these shifts is unsure by about that much, and those from the blank were mostly more negative than the measured ones. This layer's mean shift is negative from the blank and positive from the stack with no layer, so the calculation doesn't show which way it moves a threshold.", "threshold_shift_of_all_cells_V": {"mean": -0.083, "standard_error": 0.065, "cells": 126, "mean_from_the_stack_with_no_layer": 0.122}, "r2SCAN": {"vacuum_step_hafnia_less_silica_eV": -1.828, "slab_gap_eV": 3.892, "highest_filled_state_shares": {"O": 0.95, "Si": 0.0, "Hf": 0.03, "Ti": 0.01}, "lowest_empty_state_shares": {"O": 0.18, "Si": 0.01, "Hf": 0.02, "Ti": 0.79}, "threshold_shift_V": 0.257, "largest_force_left_eV_per_angstrom": 0.085, "dopants": {"Ti": {"effective_coordination_number": 4.21, "oxygen_bond_angstrom": 1.851, "share_of_its_oxygens_on_Si": 0.53, "share_of_its_oxygens_on_Hf": 0.4}}, "Si_O_Si_bridges": 43, "oxygens_on_one_Si": 10, "O_O_bonds": 0}, "structure_from_the_learned_potentials": {"cell_angstrom": [10.5, 10.5, 28.0], "elements": "O O O O O Si Si O O O O O O O Si O O Si O O O Si Si Si Si O O Si O O O Si O Si O O O O O O O Si O O O Si O Si O O Si Si O O Si O Si O O Si Si O O O Si O Si O O Si O Si Hf Hf Hf Hf Hf O O O O Hf O O Hf O Hf Hf Hf O O O O Hf O Hf O O O O O O O O O O O O O O O Hf Hf O Hf O Hf O O O Hf O Hf O O O O Hf O Hf O Hf Hf Hf O O O O O O O O O Hf O O O Ti Ti Ti Ti O O O O O", "tags": "111011110011111000011110100010110000011011011000010000010010110001100001212121212122212122111222111222212211211212212212111122111111212212212211111111111111", "positions_angstrom": [[2.358, 7.353, 10.463], [4.37, 5.621, 10.263], [2.038, 4.694, 10.202], [6.349, 4.383, 5.877], [7.063, 8.792, 9.572], [2.917, 5.882, 10.853], [9.305, 6.222, 12.586], [0.34, 6.796, 12.537], [3.03, 7.819, 6.229], [0.044, 4.913, 8.608], [0.063, 0.26, 10.194], [7.635, 2.809, 12.235], [7.548, 9.497, 11.962], [6.536, 5.064, 11.583], [1.953, 10.022, 14.0], [4.617, 9.996, 6.398], [5.6, 1.878, 5.883], [1.66, 4.864, 8.664], [2.139, 3.711, 7.632], [2.968, 5.67, 12.452], [0.841, 6.934, 15.182], [6.248, 3.468, 11.708], [2.455, 8.686, 9.532], [7.954, 4.515, 6.142], [5.8, 6.2, 10.724], [3.749, 8.804, 8.578], [10.024, 2.492, 7.563], [2.183, 3.877, 6.011], [6.097, 2.858, 10.225], [4.959, 3.397, 7.957], [0.784, 10.342, 12.906], [9.094, 3.191, 11.611], [3.728, 3.622, 5.581], [8.817, 10.15, 6.278], [9.662, 0.844, 5.546], [1.021, 2.878, 5.415], [1.15, 9.013, 8.576], [4.922, 3.3, 12.618], [6.535, 6.357, 9.306], [2.187, 6.271, 8.069], [9.457, 4.664, 12.174], [3.43, 0.706, 11.032], [5.723, 0.973, 8.356], [9.523, 8.498, 10.064], [2.656, 9.853, 10.59], [6.803, 7.678, 8.428], [1.872, 5.429, 5.602], [10.202, 9.527, 9.06], [5.679, 7.827, 7.259], [3.232, 0.564, 14.084], [5.149, 3.364, 6.329], [10.038, 2.383, 5.935], [9.385, 9.998, 7.779], [8.171, 4.303, 7.757], [5.798, 0.552, 6.774], [3.819, 1.704, 9.819], [9.48, 3.697, 8.505], [8.848, 3.365, 5.395], [10.146, 2.071, 12.077], [4.233, 8.568, 7.064], [8.107, 8.468, 10.83], [9.089, 3.202, 9.982], [7.244, 10.468, 6.394], [8.555, 5.945, 5.625], [9.135, 7.288, 6.344], [2.147, 1.526, 11.627], [5.138, 2.268, 9.105], [8.223, 7.359, 7.703], [0.26, 7.228, 6.522], [1.817, 6.752, 6.557], [8.934, 8.699, 5.543], [0.64, 0.872, 11.62], [0.9, 1.37, 22.169], [4.485, 4.907, 18.422], [3.495, 3.12, 21.084], [9.906, 8.453, 18.473], [8.743, 6.62, 21.06], [0.74, 10.144, 18.293], [2.379, 4.868, 20.788], [2.303, 4.903, 17.656], [7.624, 4.87, 20.776], [0.486, 4.428, 18.48], [4.866, 3.124, 22.557], [7.308, 10.114, 22.594], [6.16, 1.368, 22.18], [5.951, 8.529, 14.147], [3.496, 6.621, 21.081], [7.674, 5.035, 18.214], [8.741, 10.119, 21.059], [2.052, 3.117, 22.605], [8.924, 8.493, 16.638], [8.838, 6.653, 18.968], [2.529, 8.516, 13.648], [6.16, 4.869, 22.177], [10.11, 3.119, 22.535], [0.905, 4.867, 22.17], [1.438, 10.043, 15.535], [8.967, 0.971, 16.612], [0.68, 7.11, 17.687], [4.905, 1.376, 20.598], [4.906, 8.37, 20.597], [7.309, 6.62, 22.591], [2.051, 6.62, 22.597], [3.933, 10.172, 18.892], [7.625, 8.369, 20.773], [10.152, 1.373, 20.579], [3.726, 3.102, 19.015], [0.85, 2.572, 18.16], [10.153, 8.374, 20.581], [5.541, 5.629, 14.121], [4.255, 3.281, 15.134], [6.162, 8.367, 22.175], [6.03, 6.991, 15.488], [7.308, 3.121, 22.593], [0.904, 8.371, 22.168], [4.564, 6.312, 16.725], [3.494, 10.123, 21.08], [4.864, 10.123, 22.552], [5.516, 7.606, 11.525], [2.05, 10.12, 22.601], [2.403, 10.212, 17.245], [8.882, 3.261, 18.93], [4.942, 1.531, 18.503], [3.532, 6.686, 19.028], [10.111, 6.621, 22.535], [4.864, 6.621, 22.557], [8.798, 10.101, 18.994], [4.917, 8.055, 18.422], [8.299, 7.034, 11.587], [2.39, 6.605, 16.616], [9.685, 4.915, 17.077], [9.487, 6.654, 15.969], [8.742, 3.12, 21.061], [9.772, 1.353, 18.345], [2.377, 1.372, 20.785], [10.153, 4.868, 20.582], [6.153, 8.591, 16.913], [2.38, 8.373, 20.787], [4.903, 4.874, 20.598], [3.247, 8.442, 17.072], [10.108, 10.125, 22.534], [7.624, 1.369, 20.782], [8.796, 6.449, 14.119], [7.384, 10.3, 16.445], [3.832, 1.16, 16.771], [6.109, 6.315, 18.748], [7.495, 5.98, 16.399], [4.176, 4.594, 13.845], [5.807, 9.16, 12.457], [4.493, 1.49, 15.017], [1.829, 6.843, 13.57], [2.861, 5.712, 14.811], [6.15, 0.756, 15.157], [4.721, 0.11, 11.871], [6.097, 3.695, 18.064], [6.574, 0.676, 17.957]]}, "structure_after_r2SCAN": {"cell_angstrom": [10.5, 10.5, 28.0], "elements": "O O O O O Si Si O O O O O O O Si O O Si O O O Si Si Si Si O O Si O O O Si O Si O O O O O O O Si O O O Si O Si O O Si Si O O Si O Si O O Si Si O O O Si O Si O O Si O Si Hf Hf Hf Hf Hf O O O O Hf O O Hf O Hf Hf Hf O O O O Hf O Hf O O O O O O O O O O O O O O O Hf Hf O Hf O Hf O O O Hf O Hf O O O O Hf O Hf O Hf Hf Hf O O O O O O O O O Hf O O O Ti Ti Ti Ti O O O O O", "tags": "111011110011111000011110100010110000011011011000010000010010110001100001212121212122212122111222111222212211211212212212111122111111212212212211111111111111", "positions_angstrom": [[2.259, 7.366, 10.447], [4.308, 5.702, 10.403], [2.041, 4.679, 10.196], [6.349, 4.383, 5.877], [7.032, 8.845, 9.524], [2.815, 5.917, 10.886], [9.024, 6.225, 12.543], [0.024, 6.874, 12.512], [3.03, 7.819, 6.229], [0.044, 4.913, 8.608], [0.019, 0.323, 10.108], [7.479, 2.842, 12.226], [7.471, 9.563, 11.942], [6.442, 5.134, 11.67], [1.586, 10.033, 13.984], [4.617, 9.996, 6.398], [5.6, 1.878, 5.883], [1.66, 4.864, 8.664], [2.139, 3.711, 7.632], [2.669, 5.728, 12.481], [0.32, 7.029, 15.151], [6.081, 3.546, 11.762], [2.448, 8.694, 9.528], [7.954, 4.515, 6.142], [5.754, 6.293, 10.791], [3.749, 8.804, 8.578], [10.024, 2.492, 7.563], [2.183, 3.877, 6.011], [5.9, 2.92, 10.288], [4.959, 3.397, 7.957], [0.542, 10.315, 12.777], [8.939, 3.203, 11.587], [3.728, 3.622, 5.581], [8.817, 10.15, 6.278], [9.662, 0.844, 5.546], [1.021, 2.878, 5.415], [1.15, 9.013, 8.576], [4.741, 3.45, 12.668], [6.46, 6.402, 9.348], [2.187, 6.271, 8.069], [9.293, 4.685, 12.132], [3.332, 0.733, 11.017], [5.723, 0.973, 8.356], [9.488, 8.556, 10.106], [2.633, 9.834, 10.618], [6.803, 7.678, 8.428], [1.872, 5.429, 5.602], [10.202, 9.527, 9.06], [5.679, 7.827, 7.259], [2.854, 0.567, 14.046], [5.149, 3.364, 6.329], [10.038, 2.383, 5.935], [9.385, 9.998, 7.779], [8.171, 4.303, 7.757], [5.798, 0.552, 6.774], [3.726, 1.661, 9.75], [9.48, 3.697, 8.505], [8.848, 3.365, 5.395], [10.012, 2.097, 12.052], [4.233, 8.568, 7.064], [8.034, 8.545, 10.805], [9.005, 3.204, 9.96], [7.244, 10.468, 6.394], [8.555, 5.945, 5.625], [9.135, 7.288, 6.344], [2.026, 1.537, 11.587], [5.074, 2.255, 9.101], [8.223, 7.359, 7.703], [0.26, 7.228, 6.522], [1.817, 6.752, 6.557], [8.934, 8.699, 5.543], [0.507, 0.914, 11.556], [0.145, 1.518, 22.175], [3.807, 5.051, 18.432], [2.739, 3.268, 21.09], [9.21, 8.586, 18.458], [7.988, 6.768, 21.067], [0.021, 10.29, 18.267], [1.623, 5.016, 20.794], [1.604, 5.037, 17.672], [6.868, 5.018, 20.782], [-0.209, 4.58, 18.489], [4.11, 3.272, 22.564], [6.552, 10.262, 22.6], [5.404, 1.516, 22.186], [5.721, 8.686, 14.171], [2.74, 6.769, 21.087], [6.988, 5.209, 18.175], [7.986, 10.267, 21.066], [1.296, 3.265, 22.611], [8.274, 8.62, 16.616], [8.141, 6.797, 18.977], [2.198, 8.517, 13.783], [5.405, 5.017, 22.184], [9.354, 3.267, 22.542], [0.149, 5.015, 22.177], [0.916, 10.169, 15.453], [8.335, 1.143, 16.633], [-0.016, 7.262, 17.632], [4.149, 1.524, 20.605], [4.15, 8.518, 20.603], [6.553, 6.768, 22.598], [1.295, 6.768, 22.604], [3.18, 10.324, 18.91], [6.869, 8.517, 20.779], [9.397, 1.521, 20.585], [3.028, 3.253, 19.025], [0.162, 2.728, 18.183], [9.397, 8.522, 20.587], [5.024, 5.805, 14.2], [3.745, 3.344, 15.117], [5.406, 8.515, 22.182], [5.423, 7.213, 15.546], [6.553, 3.269, 22.6], [0.148, 8.519, 22.174], [3.905, 6.508, 16.754], [2.738, 10.271, 21.086], [4.109, 10.271, 22.558], [5.435, 7.724, 11.544], [1.294, 10.268, 22.608], [1.708, 10.348, 17.239], [8.171, 3.421, 18.929], [4.206, 1.66, 18.512], [2.808, 6.824, 19.037], [9.356, 6.769, 22.541], [4.109, 6.769, 22.563], [8.058, 10.224, 18.962], [4.186, 8.199, 18.442], [8.097, 7.069, 11.496], [1.759, 6.712, 16.612], [9.03, 5.062, 17.055], [8.937, 6.782, 15.918], [7.986, 3.268, 21.067], [9.088, 1.513, 18.37], [1.621, 1.52, 20.792], [9.397, 5.016, 20.589], [5.458, 8.772, 16.991], [1.624, 8.521, 20.794], [4.147, 5.022, 20.604], [2.542, 8.584, 17.1], [9.353, 10.273, 22.54], [6.868, 1.517, 20.789], [8.424, 6.408, 14.042], [6.779, 10.434, 16.598], [3.158, 1.266, 16.767], [5.42, 6.464, 18.762], [6.893, 6.207, 16.38], [3.78, 4.656, 13.837], [5.72, 9.278, 12.456], [3.972, 1.556, 15.07], [1.457, 6.865, 13.598], [2.324, 5.703, 14.849], [5.616, 0.866, 15.262], [4.625, 0.228, 11.908], [5.406, 3.889, 18.01], [5.889, 0.887, 18.045]]}, "run_times": ["melt and quench of 2 cells with the learned potential PET-MAD, 64 runs (156 atoms): 2,020 to 5,730 s each on 4 vCPUs (AMD EPYC, Intel Xeon).", "r²SCAN relaxation, 128 runs (156 atoms): 102 to 724 s each on 16 vCPUs (AMD EPYC, Intel Xeon).", "HSE06 single point, 4 runs (156 atoms): 364 to 575 s each on 16 vCPUs (AMD EPYC)."]}